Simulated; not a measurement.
{"formula": "Ni3Rh3S8", "space_group": "R-3m", "property": "dilute substitutional solute", "of": {"solute": "Fe"}, "method": {"name": "r²SCAN supercell, relaxed in a fixed cell and corrected for its strain", "program": "dft", "known_error": "In pure non-magnetic metals, plain r²SCAN missed 22 measured heats of solution by 0.13 eV on average and up to 0.5, 32 changes of volume by 0.6 Å³ and up to 3.8, with transition metals' the worst, and 18 bindings with a vacancy by 0.07 eV and up to 0.2, and all three heats at saturation were 0.3 to 0.7 eV too high; no compound was checked; no magnet was checked in this functional."}, "notes": ["One atom of Fe took the place of one of Ni or Rh or S in an antiferromagnetic supercell of 84 atoms that repeats every 11.7 Å, and the atoms were relaxed in the fixed cell. Each of five unlike sites was calculated.", "An element's sites are numbered in the order in which the structure lists them.", "The remaining notes are on the crystal's structure and ground state.", "Without a U, r²SCAN can turn an insulating sulfide or selenide with moments into a metal, as r²SCAN did GaV₄S₈ in our tests, though most such metals had no gap in HSE06 either."], "caution": "Some of these results are doubtful; see the notes after them.", "structure": {"cell": {"a": 6.834, "c": 16.586}, "sites": [["Ni", "3a", 0, 0, 0], ["Ni", "6c", 0, 0, 0.3758], ["Rh", "9d", 0.5, 0, 0.5], ["S", "6c", 0, 0, 0.2438], ["S", "18h", 0.1579, 0.8421, 0.0837]], "relaxed_in": "r²SCAN", "starting_structure": "a calculated one from the Alexandria database"}, "values": {"replaces": "Ni", "site": ["Ni", "6c", 0, 0, 0.3758], "heat_of_solution_from_its_element_eV": -0.7, "chemical_potential_of_the_replaced_atom_for_that_heat_from_its_element_eV": -0.58, "heat_of_solution_at_saturation_eV": 0.07, "change_of_volume_Å3_per_solute_atom": 8.1, "solute_moment_μB": 3.1}, "ground_state": {"method": "r²SCAN", "program": "dft", "energy_above_hull_meV_per_atom": 0, "magnetic_order": "antiferromagnetic"}, "notes_on_the_results": {"notes": ["Its heat of solution on Ni2 is −0.70 eV, counted from ferromagnetic bcc Fe (space group Im-3m), so dissolving it gives off heat. That is for the growth of the host that favours the solute most, with a chemical potential, counted from the element at 0 K, of −0.58 eV for Ni, in equilibrium with solid Ni₂RhS₄ from the Materials Project and solid Rh₂S₃ from the Materials Project. The heat would be −0.60 eV on Ni1, −0.48 eV on Rh, 1.76 eV on S2 and 1.83 eV on S1, in the growth that favours each. So those differences needn't be site preferences. The Fe prefers the site of Ni2 to that of Rh by 0.22 eV where the host is grown poorest in Ni or Rh, and the site of Ni2 to that of Rh by 0.24 eV where it is poorest in S. At saturation the heat on Ni2 is 0.07 eV, with chemical potentials, counted from the elements at 0 K, of −0.63 eV for Fe and −0.44 eV for Ni, in equilibrium with solid NiRh₂S₄ from the Materials Project and solid Ni₂FeS₄ from the Materials Project. The higher the heat at saturation, the less dissolves. r²SCAN puts the magnetic metal Fe too low in energy beside many of its compounds, so a heat that is counted from it may be some tenths of an eV too high, above all where the solute loses its moment.", "With the Fe on Ni2, relaxing moves the nearest atoms: 4 S by 0.05 Å outwards on average. The Fe ends 0.04 Å off the site, and as nearest neighbours has 4 S at 2.23 to 2.26 Å. By the cell's stress and the host's bulk modulus, each atom of Fe would swell the crystal by 8.1 Å³, or 50% of a mean atom's volume. For the fixed cell's strain, 0.01 eV has been taken off its energy there. The Fe has a moment of 3.13 μB. A real solute's may fluctuate or be screened, which this calculation can't show, and its size and heat depend on it. The cell has a net moment of 2.77 μB, along the solute's.", "On Ni1 the Fe would change the volume by +3.2 Å³, has a moment of 3.06 μB, and has 6 S at 2.30 to 2.47 Å. On Rh it would change the volume by −4.4 Å³, has a moment of 2.30 μB, and has 6 S at 2.31 to 2.34 Å. On S2 it would change the volume by −1.0 Å³, has a moment of 3.28 μB, and has 2 Ni at 2.41 to 2.45 Å and 2 Rh at 2.50 Å. On S1 it would change the volume by +2.2 Å³, has a moment of 3.24 μB, and has 1 Ni at 2.39 Å and 3 Rh at 2.46 Å.", "No site between the atoms was calculated. Each cell was relaxed again after the Fe had been pushed 0.3 Å off its place, so that no symmetry could hold it. That lowered the cell's energy by 0.03 eV for the lone Fe on Ni1, and the results above are for that form. A lower form may still have been missed. Zero-point motion and the entropy of vibrations are left out.", "The real host may have no moments, and any that they induce on the solute would then be false too.", "The remaining notes are on the crystal's structure and ground state.", "DFT often gives a metal weak moments that the real one lacks, so this one's may not be real."]}, "run_times": {"this_property": ["Choice of a supercell: 2 s on 16 vCPUs (AMD EPYC).", "r²SCAN single point, 21 runs (spin-polarised): from 1.7 min (28 atoms, 375 k-points) to 27 min (84 atoms, 5×5×5 k-mesh) on 16 vCPUs (Intel Xeon), summing to 2.8 h.", "r²SCAN relaxation in a fixed cell, 19 runs (84 atoms, 18 k-points, spin-polarised): from 2.2 min (4 steps) to 9.2 min (5 steps) on 16 vCPUs (Intel Xeon), summing to 1.8 h.", "Together these used 75 vCPU-hours.", "Its runs, timed or not, include those on the perfect crystal, but not any shared ones behind its elements' energies and its competing phases."]}}